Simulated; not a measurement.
{"formula": "Na3NpCl6", "space_group": "R-3", "property": "magnetic ground state among collinear orders", "method": {"name": "r²SCAN+rVV10", "program": "dft", "known_error": "On compounds of Ce, Yb and the actinides in our tests, it told rightly whether a magnet has a net moment or is an antiferromagnet in 29 of 41, and gave moments to 30 of 43 that have no magnetic order."}, "notes": ["The moments are spins alone, and a site's is that within a sphere whose radius is about 0.4 of its atom's shortest bond.", "The values with spin–orbit coupling rest on a further run, with no atom moved and the spins started along c. All the others leave it out. A small change in an actinide's spin doesn't show that the coupling matters little.", "A partly filled 5f shell has several states in r²SCAN, and a calculation can end in one that is up to 0.1 eV per atom above the lowest, with another gap and another ranking of the magnetic orders.", "The moments on neptunium are the spins alone, without the orbital moment, which opposes the spin and is usually as large or larger. The real moments on neptunium, and their order, may be quite different, or they may vanish.", "r²SCAN puts the filled 5f levels of neptunium too high and the empty ones too low, so the real gap may be much wider than r²SCAN's, as it was by 1.5 to 2 eV in our tests of three dioxides."], "caution": "Some of these results are doubtful; see the notes after them.", "values": {"magnetic_order": "ferromagnetic", "kind_of_order_is_decided_in_this_method": false, "net_moment_μB_per_formula_unit": 4.0, "magnetisation_T": 0.17, "site_moments_μB": {"Np": 3.69}, "with_spin_orbit": {"sizes_of_spin_moments_μB": {"Np": 3.57}, "net_spin_moment_μB_per_formula_unit": 3.88}, "without_it_on_the_same_k_points": {"sizes_of_spin_moments_μB": {"Np": 3.69}, "net_spin_moment_μB_per_formula_unit": 4.0}, "list_of_orders": [{"order": "spins opposed in 2/3 of the Np–Np pairs at 6.90 Å and 2/3 at 7.67 Å", "energy_meV_per_magnetic_atom": -0.2}, {"order": "spins opposed in none of the Np–Np pairs at 6.90 Å and all at 7.67 Å", "energy_meV_per_magnetic_atom": -0.2}, {"order": "parallel spins", "energy_meV_per_magnetic_atom": 0}, {"order": "spins opposed in 2/3 of the Np–Np pairs at 6.90 Å and 1/3 at 7.67 Å", "energy_meV_per_magnetic_atom": 0.5}]}, "structure": {"cell": {"a": 6.903, "c": 19.659}, "sites": [["Na", "3a", 0, 0, 0], ["Na", "6c", 0, 0, 0.3107], ["Np", "3b", 0, 0, 0.5], ["Cl", "18f", 0.0178, 0.3162, 0.5886]], "relaxed_in": "r²SCAN+rVV10", "starting_structure": "a calculated one from the Alexandria database"}, "ground_state": {"method": "r²SCAN+rVV10", "program": "dft", "energy_above_hull_meV_per_atom": 60}, "notes_on_the_results": {"notes": ["By their coarse meshes of k-points, the list's energies can be several meV off.", "The lowest orders that were compared lie within 1 meV per magnetic atom of each other, so in this method the crystal would order only below about 10 K, if at all, unless other pairs of spins couple more strongly.", "The magnetic order is undecided, since the lowest states are too close to rank with confidence. One of them has opposed spins and no net moment, and the values are for another.", "This is the lowest state found from four collinear starts. The list's distances and energies, per Np, are from rougher runs with fewer k-points, on the structure relaxed from parallel spins. With the full k-points, and relaxed only where that promised a gain, the best other state lies 0.1 meV per Np higher."]}}